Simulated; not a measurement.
{"material": "amorphous C₉₅H₅ at 3.389 g/cm³", "nominal_atomic_percent": {"C": 95.0, "H": 5.0}, "how_its_cells_were_made": "Learned potentials (NEPs) cooled 6 melts of about 104 atoms (starting temperature 4000 K) at 35 to 560 K/ps, at the stated density. Of several coolings of each, the amorphous one of lowest energy was annealed by the learned potential PET-MAD. The amorphous ones were 6 from NEP89. VASP, in r²SCAN+rVV10 without spin, then relaxed each glass's atoms at 0 K. Springs hindered gas molecules from forming while it was hot. The density is an input. So fast a quench leaves far more dangling bonds than a real film has, and the composition may really crystallise or unmix.", "cells": 6, "density": {"method": "It's an input.", "g_per_cm3": 3.39}, "pressure": {"method": "The static pressure at that density, in r²SCAN+rVV10 by our DFT code.", "known_error": "It was within 1.5 GPa of VASP's in 19 films. It depends on the quench, and isn't a prediction of a deposited film's stress.", "caution": "Some of these results are doubtful; see the notes after them.", "gpa": 27.3, "notes_on_the_results": {"caution": ["At this density the quenched network is strongly compressed, so the values below aren't those of a film that is free of stress."]}}, "thermal_conductivity": {"method": "Calculated by the harmonic theory of Allen and Feldman, in r²SCAN+rVV10 without spin, by our plane-wave PAW DFT code. That relaxed each cell's atoms again at its volume, to 0.003 eV/Å, and found its force constants by perturbation theory, at 500 eV and the k-point (¼, ¼, ¼). They were interpolated to 4×4×4 wavevectors. The long-ranged forces of the Born charges are left out in every cell, where the filled and empty levels at that k-point, which may be a defect's, lie within 0.5 eV, and the levels there are smeared by 0.05 eV. A mode's diffusivity sums its couplings to the others by the heat flux, and we gave that sum's delta function a Gaussian's standard deviation of 3.1 to 3.3 meV, which is four spacings of the lower half of the modes. The modes have Bose–Einstein statistics, and the structure is frozen at every temperature. Anharmonicity, the long free paths of sound waves, any electrons' heat and a film's interfaces are left out.", "known_error": "It failed its check, and can read far too low. For 17 films of silicon nitride, silicon and carbon at room temperature, it gave a median 0.7 of the measured value, and 0.4 to 1.0 for eight in ten. It told them apart no better than one constant does. Hydrogenated silicon came out at a third of the measured value, and a bulk diamond-like carbon at under a tenth. Three carbon films read 0.8 to 1.5 at room temperature, and 0.4 to 0.9 at 100 K.", "numerical_tests": "In tests on ten networks' cells, more k-points moved the value at 300 K by 1% or less, and the Born charges' forces by up to 3%. Twice the atoms raised silicon's by 11%. VASP's force constants, with our own sum, agreed within about 1% in one cell.", "cautions": ["Some of these results are doubtful; see the notes after them."], "at_300_k_w_per_m_k": 2.62, "its_standard_error_over_the_cells": 0.05, "by_cell_at_300_k_w_per_m_k": {"1": 2.76, "2": 2.54, "3": 2.48, "4": 2.6, "5": 2.54, "6": 2.78}, "thermal_diffusivity_at_300_k_mm2_per_s": 1.33, "by_temperature_w_per_m_k": {"100 K": 0.485, "150 K": 1.02, "200 K": 1.59, "250 K": 2.13, "300 K": 2.62, "400 K": 3.37, "500 K": 3.89, "600 K": 4.24}, "notes_on_the_results": {"cautions": ["In every cell, halving or doubling the Gaussian changes the value at 300 K by 20 to 24%.", "In every cell, halving or doubling the Gaussian changes the value at 100 K by 57 to 62%."]}}, "minimum_thermal_conductivity": {"method": "Cahill and Pohl's formula, for comparison, with the speeds of sound from Voigt's averages of VASP's r²SCAN+rVV10 elastic constants. For those a learned potential proposed how the ions follow a strain.", "known_error": "For 17 films, the value at 300 K was a median 0.75 of the measured one, and 0.55 to 1.5 for eight in ten. It told them apart no better than one constant does.", "longitudinal_and_transverse_speeds_km_per_s": [17.0, 10.8], "at_300_k_w_per_m_k": 1.8, "at_high_temperature_w_per_m_k": 6.8}, "thermodynamics": {"method": "Our harmonic sums over the same r²SCAN+rVV10 modes of our DFT code, at constant volume.", "known_error": "They weren't checked against measurements. They leave out anharmonicity, expansion, the glass transition and the configurational entropy.", "heat_capacity_j_per_g_k": {"100 K": 0.0351, "150 K": 0.119, "200 K": 0.25, "250 K": 0.409, "300 K": 0.579, "400 K": 0.905, "500 K": 1.17, "600 K": 1.38}, "vibrational_entropy_at_300_k_j_per_k_and_mole_of_atoms": 2.88, "zero_point_energy_mev_per_atom": 188.0}, "vibrations": {"method": "Our sums over the same harmonic r²SCAN+rVV10 modes and Allen–Feldman diffusivities of our DFT code, with the cells pooled. A participation ratio is 1 where all atoms share a mode's energy equally.", "known_error": "They weren't checked against measurements. In four cells of various glasses, VASP's wavenumbers agreed within about 5 cm⁻¹ (root mean square). So small a cell describes the lowest band poorly, and overstates a localised mode's participation ratio.", "columns": ["per cent of the modes", "their mean diffusivity in mm²/s", "per cent of the conductivity at 300 K", "their mean participation ratio at Γ"], "by_wavenumber_per_cm": {"0 to 200": [0.4, 10.547, 10.3, null], "200 to 400": [3.8, 3.317, 29.3, 0.43], "400 to 600": [11.4, 1.317, 26.7, 0.49], "600 to 800": [16.3, 1.026, 20.0, 0.54], "800 to 1000": [17.4, 0.766, 9.9, 0.51], "1000 to 1200": [19.7, 0.382, 3.2, 0.44], "1200 to 1400": [20.1, 0.149, 0.7, 0.32], "1400 to 1600": [8.0, 0.042, 0.0, 0.11], "1600 to 1800": [1.1, 0.006, 0.0, 0.03], "1800 to 2000": [0.3, 0.001, 0.0, 0.02], "2000 to 2200": [0.1, 0.003, 0.0, 0.01], "2400 to 2600": [0.1, 0.0, 0.0, 0.01], "2600 to 2800": [0.1, 0.0, 0.0, 0.01], "2800 to 3000": [0.3, 0.003, 0.0, 0.01], "3000 to 3200": [0.6, 0.0, 0.0, 0.01], "3200 to 3400": [0.5, 0.0, 0.0, 0.01], "3400 to 3600": [0.1, 0.0, 0.0, 0.01]}}, "run_times": ["r²SCAN+rVV10 relaxation, perturbation theory and Allen–Feldman sums in our DFT code, 6 runs (101 to 106 atoms): 228 to 295 s each on 16 vCPUs (AMD EPYC)."]}